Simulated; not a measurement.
{"formula": "LaAs3O9", "space_group": "C222_1", "property": "second-order optical susceptibility", "method": {"name": "r²SCAN perturbation theory to third order, for the electrons at low frequency with the ions held", "program": "The DFT code, with our own scripts for the figures over directions", "known_error": "In our tests on 17 crystals with gaps over 1.5 eV in r²SCAN, a main entry was typically 15% from the one measured with infrared light and at worst 3 times it, in NaNO₂, and small entries were far rougher."}, "notes": ["The response has local fields but no excitons, and keeps r²SCAN's own gap, which is about 4.0 eV on its k-mesh, though a mesh can miss the band edges.", "d is half of χ⁽²⁾, in Voigt's notation with x, y and z along a, b and c. Symmetry, and Kleinman's at low frequency, gives the entries that aren't listed, and all change sign in the inverted crystal.", "A powder's d is Kurtz and Perry's root mean square over orientations, which ignores phase matching. The largest d is a size, without its sign.", "Miller's ratio is the powder's d over the cube of the mean linear susceptibility.", "The remaining notes are on the crystal's structure and ground state.", "The gap in r²SCAN is typically 20 to 30% too narrow, by our tests."], "caution": "Some of these results are doubtful; see the notes after them.", "values": {"powder_d_pm_per_V": 0.55, "largest_d_with_pump_and_harmonic_polarised_alike_pm_per_V": 0.75, "light_polarised_for_that_d": "at θ = 55° from z and φ = 45° from x", "d_pm_per_V": {"d14": -0.65}, "refractive_indices_for_light_polarised": {"along a": 1.764, "along b": 1.749, "along c": 1.684}, "miller_ratio_pm_per_V": 0.068}, "structure": {"cell": {"a": 9.034, "b": 11.713, "c": 7.653}, "sites": [["La", "4a", 0.1201, 0, 0], ["As", "4a", 0.7478, 0, 0], ["As", "8c", 0.0188, 0.3241, 0.4561], ["O", "4b", 0, 0.3879, 0.25], ["O", "8c", 0.0097, 0.1868, 0.0471], ["O", "8c", 0.1339, 0.3874, 0.9391], ["O", "8c", 0.1485, 0.025, 0.6742], ["O", "8c", 0.1716, 0.3733, 0.5411]], "relaxed_in": "r²SCAN", "starting_structure": "a guess, made by putting other elements into another crystal's structure, and relaxing or resizing it with learned potentials"}, "ground_state": {"method": "r²SCAN", "program": "dft", "energy_above_hull_meV_per_atom": 31, "magnetic_order": "none"}, "notes_on_the_results": {"notes": ["A polar vibration, at 12 cm⁻¹, is too near zero to tell whether the crystal would distort.", "The remaining notes are on the crystal's structure and ground state.", "Learned potentials relaxed some other structures of this formula and put them higher, and DFT didn't calculate them, so one may still be lower."]}, "run_times": {"this_property": ["r²SCAN DFPT Raman tensors and χ⁽²⁾ with their ground state (26 atoms, 18 k-points, 4×4×4 k-mesh for the density and further k-points of its own for the field's response): 7.3 min on 16 vCPUs (Intel Xeon)."]}}